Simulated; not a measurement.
{"material": "amorphous Ti₀.₈Si₀.₂O₁.₇₁N₀.₁₉ on GaN", "family": "amorphous insulators on GaN and silicon carbide", "design": {"channel": "GaN", "host": "Ti", "guest": "Si", "share": 0.2, "nitrogen": 0.1}, "what": "one periodic stack of amorphous Ti₀.₈Si₀.₂O₁.₇₁N₀.₁₉ and GaN(0001), with two interfaces", "formula": "Ga120Ti31H18N128O75Si8", "method": "Quenched from the melt with the learned potential PET-MAD, and partly relaxed in r²SCAN with the channel's inner planes held. The barriers use this stack's line-up, HSE06 edges for the channel, and dielectric-dependent PBE0 edges for the vibrating glass. The channel is two mirrored halves, whose backs are capped with hydrogen and face each other across a gap.", "check_against_measurements": {"summary": "Barriers for holes were compared with 18 photoemission values from three groups, mostly of simple oxides on GaN. A change of insulator within one group's values was 0.63 eV off, against 1.03 eV for predicting no change, but among the metal oxides alone it was hardly better than predicting no change. Barriers for electrons failed the same check (1.6 eV off, no better than no change), and oxynitrides, the interface's own dipole and the other properties are unchecked.", "properties": {"barrier for holes": {"bar": "missed, with an error in a change of 0.63 eV, where 0.5 was allowed and predicting no change gives 1.03", "least_change_taken_as_resolved": "0.65 eV"}}, "failed": {"barrier for electrons": "an error in a change of 1.63 eV, against a bar of 0.50 and 1.60 for predicting no change"}}, "caveats": ["The hybrid's gaps of these glasses can miss those of real films by about 2 eV either way. Silica's is 9.9 eV against a measured 8.9 (Afanas'ev and Stesmans, 2000), and MgO's barriers on GaN are 2.3 eV for holes and 0.1 for electrons, against a measured 1.2 and 2.8 (Supardan and colleagues, 2019)."], "caution": "Some of these results are doubtful; see the notes after them.", "against_photoemission": "This very pair wasn't compared. In the check's TiO₂ on GaN, the insulator's conduction edge over the channel's valence edge is 0.53 eV above one group's measured value, and the barrier for holes is 0.34 eV above one group's measured value. Nitrogen moves the valence edge, and this design may miss by another amount.", "quench_ps": 13.8, "barriers_ev": {"electrons": 0.502, "holes": 1.004}, "r2scan_gap_at_one_k_point_ev": 2.162, "largest_force_left_ev_angstrom": 0.053, "structure_from_learned_potential": {"lattice_angstrom": [[9.567, 5.524, 0.0], [-9.567, 5.524, 0.0], [0.0, 0.0, 46.132]], "sites_fractional": [["Ga", 0.9994, 0.4991, 0.6087], ["Ga", 0.1684, 0.8353, 0.6069], ["Ga", 0.9987, 0.9995, 0.6097], ["Ga", 0.1658, 0.3326, 0.6071], ["Ga", 0.3314, 0.6642, 0.6062], ["Ga", 0.334, 0.1647, 0.6086], ["Ga", 0.4995, 0.4978, 0.6088], ["Ga", 0.6665, 0.8348, 0.6046], ["Ga", 0.4988, 0.9979, 0.6059], ["Ga", 0.6672, 0.3313, 0.6072], ["Ga", 0.8371, 0.6669, 0.6089], ["Ga", 0.8299, 0.1652, 0.6071], ["N", 0.1657, 0.6672, 0.5942], ["N", 0.3329, 0.9994, 0.5929], ["N", 0.1664, 0.1637, 0.595], ["N", 0.3345, 0.4976, 0.5935], ["N", 0.4976, 0.8317, 0.5923], ["N", 0.4998, 0.3333, 0.5949], ["N", 0.6681, 0.6649, 0.5951], ["N", 0.8356, 0.0007, 0.5938], ["N", 0.6643, 0.1648, 0.5929], ["N", 0.8334, 0.5, 0.5943], ["N", 0.001, 0.835, 0.5944], ["N", 0.9975, 0.3314, 0.5942], ["Ga", 0.1662, 0.6668, 0.5518], ["Ga", 0.3331, 0.0, 0.5513], ["Ga", 0.1665, 0.1656, 0.5524], ["Ga", 0.3338, 0.4994, 0.5516], ["Ga", 0.4993, 0.8333, 0.5508], ["Ga", 0.4997, 0.3332, 0.5522], ["Ga", 0.6671, 0.6656, 0.5521], ["Ga", 0.8348, 0.0008, 0.5516], ["Ga", 0.6664, 0.1665, 0.5513], ["Ga", 0.8337, 0.5003, 0.5521], ["Ga", 0.0001, 0.8339, 0.5522], ["Ga", 0.9996, 0.3333, 0.552], ["N", 0.0, 0.5, 0.538], ["N", 0.1667, 0.8333, 0.538], ["N", 0.0, 0.0, 0.538], ["N", 0.1667, 0.3333, 0.538], ["N", 0.3333, 0.6667, 0.538], ["N", 0.3333, 0.1667, 0.538], ["N", 0.5, 0.5, 0.538], ["N", 0.6667, 0.8333, 0.538], ["N", 0.5, 0.0, 0.538], ["N", 0.6667, 0.3333, 0.538], ["N", 0.8333, 0.6667, 0.538], ["N", 0.8333, 0.1667, 0.538], ["Ga", 0.0, 0.5, 0.4956], ["Ga", 0.1667, 0.8333, 0.4956], ["Ga", 0.0, 0.0, 0.4956], ["Ga", 0.1667, 0.3333, 0.4956], ["Ga", 0.3333, 0.6667, 0.4956], ["Ga", 0.3333, 0.1667, 0.4956], ["Ga", 0.5, 0.5, 0.4956], ["Ga", 0.6667, 0.8333, 0.4956], ["Ga", 0.5, 0.0, 0.4956], ["Ga", 0.6667, 0.3333, 0.4956], ["Ga", 0.8333, 0.6667, 0.4956], ["Ga", 0.8333, 0.1667, 0.4956], ["N", 0.1667, 0.6667, 0.4817], ["N", 0.3333, 1.0, 0.4817], ["N", 0.1667, 0.1667, 0.4817], ["N", 0.3333, 0.5, 0.4817], ["N", 0.5, 0.8333, 0.4817], ["N", 0.5, 0.3333, 0.4817], ["N", 0.6667, 0.6667, 0.4817], ["N", 0.8333, 1.0, 0.4817], ["N", 0.6667, 0.1667, 0.4817], ["N", 0.8333, 0.5, 0.4817], ["N", 0.0, 0.8333, 0.4817], ["N", 1.0, 0.3333, 0.4817], ["Ga", 0.1667, 0.6667, 0.4393], ["Ga", 0.3333, 1.0, 0.4393], ["Ga", 0.1667, 0.1667, 0.4393], ["Ga", 0.3333, 0.5, 0.4393], ["Ga", 0.5, 0.8333, 0.4393], ["Ga", 0.5, 0.3333, 0.4393], ["Ga", 0.6667, 0.6667, 0.4393], ["Ga", 0.8333, 1.0, 0.4393], ["Ga", 0.6667, 0.1667, 0.4393], ["Ga", 0.8333, 0.5, 0.4393], ["Ga", 0.0, 0.8333, 0.4393], ["Ga", 1.0, 0.3333, 0.4393], ["N", 0.0, 0.5, 0.4254], ["N", 0.1667, 0.8333, 0.4254], ["N", 0.0, 0.0, 0.4254], ["N", 0.1667, 0.3333, 0.4254], ["N", 0.3333, 0.6667, 0.4254], ["N", 0.3333, 0.1667, 0.4254], ["N", 0.5, 0.5, 0.4254], ["N", 0.6667, 0.8333, 0.4254], ["N", 0.5, 0.0, 0.4254], ["N", 0.6667, 0.3333, 0.4254], ["N", 0.8333, 0.6667, 0.4254], ["N", 0.8333, 0.1667, 0.4254], ["Ga", 0.0, 0.5, 0.383], ["Ga", 0.1667, 0.8333, 0.383], ["Ga", 0.0, 0.0, 0.383], ["Ga", 0.1667, 0.3333, 0.383], ["Ga", 0.3333, 0.6667, 0.383], ["Ga", 0.3333, 0.1667, 0.383], ["Ga", 0.5, 0.5, 0.383], ["Ga", 0.6667, 0.8333, 0.383], ["Ga", 0.5, 0.0, 0.383], ["Ga", 0.6667, 0.3333, 0.383], ["Ga", 0.8333, 0.6667, 0.383], ["Ga", 0.8333, 0.1667, 0.383], ["N", 0.1667, 0.6667, 0.3691], ["N", 0.3333, 1.0, 0.3691], ["N", 0.1667, 0.1667, 0.3691], ["N", 0.3333, 0.5, 0.3691], ["N", 0.5, 0.8333, 0.3691], ["N", 0.5, 0.3333, 0.3691], ["N", 0.6667, 0.6667, 0.3691], ["N", 0.8333, 1.0, 0.3691], ["N", 0.6667, 0.1667, 0.3691], ["N", 0.8333, 0.5, 0.3691], ["N", 0.0, 0.8333, 0.3691], ["N", 1.0, 0.3333, 0.3691], ["H", 0.3333, 1.0, 0.347], ["H", 0.1667, 0.1667, 0.347], ["H", 0.3333, 0.5, 0.347], ["H", 0.5, 0.8333, 0.347], ["H", 0.6667, 0.6667, 0.347], ["H", 0.6667, 0.1667, 0.347], ["H", 0.8333, 0.5, 0.347], ["H", 0.0, 0.8333, 0.347], ["H", 1.0, 0.3333, 0.347], ["Ga", 0.0033, 0.5051, 0.9996], ["Ga", 0.1712, 0.8378, 0.998], ["Ga", 0.001, 0.0075, 0.9994], ["Ga", 0.1655, 0.3362, 0.0014], ["Ga", 0.335, 0.6706, 0.9991], ["Ga", 0.3311, 0.1707, 0.9995], ["Ga", 0.5002, 0.5059, 0.0002], ["Ga", 0.6686, 0.8345, 0.0007], ["Ga", 0.501, 0.0015, 0.0042], ["Ga", 0.6708, 0.3386, 1.0], ["Ga", 0.8312, 0.6657, 0.9991], ["Ga", 0.8313, 0.1677, 0.0011], ["N", 0.1689, 0.6714, 0.0137], ["N", 0.3336, 0.0056, 0.0141], ["N", 0.1656, 0.1691, 0.0149], ["N", 0.3326, 0.5043, 0.0139], ["N", 0.5023, 0.834, 0.0148], ["N", 0.5012, 0.3374, 0.0126], ["N", 0.6682, 0.6686, 0.0144], ["N", 0.8346, 0.0033, 0.0149], ["N", 0.667, 0.1707, 0.0147], ["N", 0.8369, 0.5032, 0.0143], ["N", 0.0014, 0.837, 0.0109], ["N", 0.997, 0.3354, 0.0137], ["Ga", 0.1672, 0.6675, 0.0558], ["Ga", 0.3322, 0.0006, 0.0563], ["Ga", 0.1663, 0.1665, 0.0565], ["Ga", 0.3335, 0.5011, 0.0561], ["Ga", 0.5003, 0.8323, 0.0567], ["Ga", 0.5001, 0.3337, 0.0556], ["Ga", 0.6672, 0.6669, 0.0563], ["Ga", 0.8338, 0.0003, 0.0565], ["Ga", 0.6674, 0.1679, 0.0568], ["Ga", 0.8343, 0.5006, 0.0562], ["Ga", 0.0004, 0.8338, 0.0549], ["Ga", 0.9995, 0.3339, 0.0562], ["N", 0.0, 0.5, 0.0702], ["N", 0.1667, 0.8333, 0.0702], ["N", 0.0, 0.0, 0.0702], ["N", 0.1667, 0.3333, 0.0702], ["N", 0.3333, 0.6667, 0.0702], ["N", 0.3333, 0.1667, 0.0702], ["N", 0.5, 0.5, 0.0702], ["N", 0.6667, 0.8333, 0.0702], ["N", 0.5, 0.0, 0.0702], ["N", 0.6667, 0.3333, 0.0702], ["N", 0.8333, 0.6667, 0.0702], ["N", 0.8333, 0.1667, 0.0702], ["Ga", 0.0, 0.5, 0.1126], ["Ga", 0.1667, 0.8333, 0.1126], ["Ga", 0.0, 0.0, 0.1126], ["Ga", 0.1667, 0.3333, 0.1126], ["Ga", 0.3333, 0.6667, 0.1126], ["Ga", 0.3333, 0.1667, 0.1126], ["Ga", 0.5, 0.5, 0.1126], ["Ga", 0.6667, 0.8333, 0.1126], ["Ga", 0.5, 0.0, 0.1126], ["Ga", 0.6667, 0.3333, 0.1126], ["Ga", 0.8333, 0.6667, 0.1126], ["Ga", 0.8333, 0.1667, 0.1126], ["N", 0.1667, 0.6667, 0.1265], ["N", 0.3333, 1.0, 0.1265], ["N", 0.1667, 0.1667, 0.1265], ["N", 0.3333, 0.5, 0.1265], ["N", 0.5, 0.8333, 0.1265], ["N", 0.5, 0.3333, 0.1265], ["N", 0.6667, 0.6667, 0.1265], ["N", 0.8333, 1.0, 0.1265], ["N", 0.6667, 0.1667, 0.1265], ["N", 0.8333, 0.5, 0.1265], ["N", 0.0, 0.8333, 0.1265], ["N", 1.0, 0.3333, 0.1265], ["Ga", 0.1667, 0.6667, 0.1689], ["Ga", 0.3333, 1.0, 0.1689], ["Ga", 0.1667, 0.1667, 0.1689], ["Ga", 0.3333, 0.5, 0.1689], ["Ga", 0.5, 0.8333, 0.1689], ["Ga", 0.5, 0.3333, 0.1689], ["Ga", 0.6667, 0.6667, 0.1689], ["Ga", 0.8333, 1.0, 0.1689], ["Ga", 0.6667, 0.1667, 0.1689], ["Ga", 0.8333, 0.5, 0.1689], ["Ga", 0.0, 0.8333, 0.1689], ["Ga", 1.0, 0.3333, 0.1689], ["N", 0.0, 0.5, 0.1828], ["N", 0.1667, 0.8333, 0.1828], ["N", 0.0, 0.0, 0.1828], ["N", 0.1667, 0.3333, 0.1828], ["N", 0.3333, 0.6667, 0.1828], ["N", 0.3333, 0.1667, 0.1828], ["N", 0.5, 0.5, 0.1828], ["N", 0.6667, 0.8333, 0.1828], ["N", 0.5, 0.0, 0.1828], ["N", 0.6667, 0.3333, 0.1828], ["N", 0.8333, 0.6667, 0.1828], ["N", 0.8333, 0.1667, 0.1828], ["Ga", 0.0, 0.5, 0.2252], ["Ga", 0.1667, 0.8333, 0.2252], ["Ga", 0.0, 0.0, 0.2252], ["Ga", 0.1667, 0.3333, 0.2252], ["Ga", 0.3333, 0.6667, 0.2252], ["Ga", 0.3333, 0.1667, 0.2252], ["Ga", 0.5, 0.5, 0.2252], ["Ga", 0.6667, 0.8333, 0.2252], ["Ga", 0.5, 0.0, 0.2252], ["Ga", 0.6667, 0.3333, 0.2252], ["Ga", 0.8333, 0.6667, 0.2252], ["Ga", 0.8333, 0.1667, 0.2252], ["N", 0.1667, 0.6667, 0.2391], ["N", 0.3333, 1.0, 0.2391], ["N", 0.1667, 0.1667, 0.2391], ["N", 0.3333, 0.5, 0.2391], ["N", 0.5, 0.8333, 0.2391], ["N", 0.5, 0.3333, 0.2391], ["N", 0.6667, 0.6667, 0.2391], ["N", 0.8333, 1.0, 0.2391], ["N", 0.6667, 0.1667, 0.2391], ["N", 0.8333, 0.5, 0.2391], ["N", 0.0, 0.8333, 0.2391], ["N", 1.0, 0.3333, 0.2391], ["H", 0.3333, 1.0, 0.2612], ["H", 0.1667, 0.1667, 0.2612], ["H", 0.3333, 0.5, 0.2612], ["H", 0.5, 0.8333, 0.2612], ["H", 0.6667, 0.6667, 0.2612], ["H", 0.6667, 0.1667, 0.2612], ["H", 0.8333, 0.5, 0.2612], ["H", 0.0, 0.8333, 0.2612], ["H", 1.0, 0.3333, 0.2612], ["O", 0.5677, 0.626, 0.6976], ["O", 0.0459, 0.1607, 0.6938], ["O", 0.852, 0.6291, 0.7999], ["O", 0.9878, 0.2287, 0.8084], ["O", 0.7895, 0.1238, 0.9607], ["O", 0.4691, 0.139, 0.9237], ["Si", 0.0219, 0.514, 0.6816], ["O", 0.5009, 0.9932, 0.9632], ["N", 0.6952, 0.3351, 0.959], ["O", 0.9841, 0.043, 0.9593], ["Si", 0.1161, 0.0578, 0.8665], ["O", 0.395, 0.8778, 0.9139], ["Ti", 0.9336, 0.8778, 0.7418], ["O", 0.841, 0.9776, 0.7939], ["O", 0.5033, 0.8154, 0.6922], ["Ti", 0.6892, 0.9456, 0.7714], ["Ti", 0.1892, 0.8162, 0.7735], ["O", 0.1907, 0.8725, 0.6484], ["Si", 0.8231, 0.9982, 0.9492], ["Ti", 0.1716, 0.3369, 0.6836], ["Ti", 0.9239, 0.1648, 0.8948], ["O", 0.5125, 0.5182, 0.6501], ["O", 0.6233, 0.4714, 0.9181], ["O", 0.3448, 0.6494, 0.6454], ["O", 0.6452, 0.654, 0.8306], ["O", 0.6806, 0.3211, 0.6463], ["O", 0.0291, 0.8044, 0.7579], ["O", 0.0533, 0.669, 0.6917], ["O", 0.404, 0.1237, 0.81], ["Ti", 0.232, 0.5251, 0.7634], ["O", 0.9147, 0.6558, 0.8595], ["O", 0.448, 0.1508, 0.8623], ["O", 0.8033, 0.1173, 0.7541], ["O", 0.6949, 0.3382, 0.7994], ["O", 0.5948, 0.3968, 0.695], ["O", 0.6503, 0.422, 0.8526], ["Ti", 0.2506, 0.3423, 0.878], ["Ti", 0.3591, 0.7333, 0.886], ["Ti", 0.3094, 0.9717, 0.8364], ["O", 0.9818, 0.976, 0.6496], ["O", 0.2912, 0.1756, 0.9608], ["O", 0.3541, 0.9989, 0.6947], ["Si", 0.3477, 0.0042, 0.6601], ["N", 0.8659, 0.5134, 0.912], ["Ti", 0.6841, 0.494, 0.8145], ["O", 0.19, 0.621, 0.8988], ["O", 0.0944, 0.3495, 0.7537], ["O", 0.3466, 0.3776, 0.6947], ["Ti", 0.4428, 0.5429, 0.8199], ["Ti", 0.6902, 0.3082, 0.6835], ["O", 0.0298, 0.5306, 0.8227], ["Ti", 0.765, 0.5503, 0.8827], ["O", 0.6267, 0.1195, 0.6956], ["Ti", 0.0142, 0.7869, 0.6724], ["O", 0.6729, 0.1364, 0.9035], ["N", 0.9661, 0.8802, 0.7018], ["Ti", 0.6354, 0.1623, 0.9421], ["O", 0.1688, 0.6486, 0.7647], ["Si", 0.7518, 0.4881, 0.9403], ["O", 0.554, 0.1678, 0.7501], ["N", 0.3256, 0.3867, 0.9152], ["Ti", 0.4904, 0.0663, 0.892], ["Ti", 0.4389, 0.298, 0.8405], ["O", 0.1331, 0.4741, 0.695], ["Ti", 0.0272, 0.5032, 0.9222], ["Ti", 0.4968, 0.5403, 0.924], ["Ti", 0.9752, 0.175, 0.768], ["Ti", 0.8588, 0.0463, 0.8319], ["Ti", 0.4996, 0.6955, 0.6638], ["N", 0.4176, 0.446, 0.8558], ["O", 0.6799, 0.9088, 0.8475], ["O", 0.3507, 0.8641, 0.8065], ["O", 0.1561, 0.3312, 0.962], ["O", 0.9689, 0.9892, 0.8484], ["O", 0.1334, 0.8484, 0.8137], ["O", 0.1784, 0.9531, 0.8661], ["O", 0.8679, 0.4041, 0.6947], ["O", 0.7067, 0.8507, 0.9618], ["O", 0.1451, 0.4091, 0.862], ["Si", 0.9457, 0.0029, 0.6827], ["O", 0.235, 0.1953, 0.8478], ["O", 0.4298, 0.6944, 0.8474], ["O", 0.8777, 0.6828, 0.6481], ["O", 0.7846, 0.1291, 0.6458], ["O", 0.03, 0.0591, 0.752], ["O", 0.3983, 0.6056, 0.7429], ["O", 0.7247, 0.8174, 0.7463], ["O", 0.6282, 0.0405, 0.8017], ["O", 0.872, 0.1768, 0.8584], ["O", 0.638, 0.8387, 0.644], ["O", 0.498, 0.5414, 0.9614], ["Ti", 0.6198, 0.7318, 0.8635], ["O", 0.805, 0.6228, 0.9606], ["Ti", 0.9911, 0.6719, 0.8249], ["O", 0.2202, 0.856, 0.9592], ["Ti", 0.1904, 0.2241, 0.9393], ["N", 0.2606, 0.4924, 0.8024], ["O", 0.4901, 0.6899, 0.8995], ["O", 0.0298, 0.5215, 0.9599], ["O", 0.5414, 0.9036, 0.7426], ["O", 0.3148, 0.938, 0.7498], ["Ti", 0.6657, 0.0064, 0.6703], ["Si", 0.3581, 0.8536, 0.9492], ["Si", 0.5061, 0.4656, 0.6846], ["O", 0.4062, 0.9034, 0.8603], ["O", 0.3566, 0.7146, 0.96], ["O", 0.1697, 0.3282, 0.646], ["O", 0.979, 0.3213, 0.9148], ["N", 0.4926, 0.4118, 0.8055], ["N", 0.1002, 0.149, 0.8953], ["Ti", 0.549, 0.7447, 0.7263], ["O", 0.0199, 0.5051, 0.647], ["O", 0.5409, 0.7723, 0.7943], ["Ti", 0.0952, 0.4099, 0.8248], ["O", 0.8173, 0.0016, 0.9141], ["Ti", 0.5691, 0.1678, 0.7893], ["Ti", 0.4995, 0.857, 0.8215], ["Ti", 0.4692, 0.0152, 0.7264], ["O", 0.4743, 0.982, 0.6462], ["O", 0.7884, 0.9728, 0.6899], ["O", 0.3567, 0.1447, 0.6474], ["O", 0.7247, 0.6935, 0.8875]]}, "structure_after_r2scan": {"lattice_angstrom": [[9.567, 5.524, 0.0], [-9.567, 5.524, 0.0], [0.0, 0.0, 46.132]], "sites_fractional": [["Ga", 0.0002, 0.4992, 0.6088], ["Ga", 0.169, 0.836, 0.6071], ["Ga", 0.9993, 0.9997, 0.6101], ["Ga", 0.1667, 0.3326, 0.6075], ["Ga", 0.3321, 0.6645, 0.6063], ["Ga", 0.3353, 0.1651, 0.609], ["Ga", 0.4999, 0.4977, 0.6089], ["Ga", 0.6672, 0.8351, 0.6046], ["Ga", 0.4993, 0.9981, 0.6061], ["Ga", 0.6686, 0.332, 0.6075], ["Ga", 0.8377, 0.6671, 0.6093], ["Ga", 0.8308, 0.1656, 0.6074], ["N", 0.1663, 0.6676, 0.5944], ["N", 0.3338, 0.9999, 0.593], ["N", 0.1673, 0.1639, 0.5953], ["N", 0.3351, 0.4977, 0.5937], ["N", 0.4983, 0.8321, 0.5924], ["N", 0.5008, 0.3334, 0.5951], ["N", 0.6686, 0.6651, 0.5952], ["N", 0.8364, 0.0011, 0.5939], ["N", 0.665, 0.165, 0.5932], ["N", 0.8346, 0.5005, 0.5944], ["N", 0.0016, 0.8354, 0.5947], ["N", 0.9987, 0.3318, 0.5944], ["Ga", 0.1663, 0.6669, 0.552], ["Ga", 0.3333, 0.0002, 0.5514], ["Ga", 0.1666, 0.1657, 0.5527], ["Ga", 0.3338, 0.4994, 0.5518], ["Ga", 0.4993, 0.8334, 0.5509], ["Ga", 0.4998, 0.3332, 0.5524], ["Ga", 0.6671, 0.6655, 0.5523], ["Ga", 0.8349, 0.001, 0.5517], ["Ga", 0.6665, 0.1665, 0.5515], ["Ga", 0.8338, 0.5004, 0.5523], ["Ga", 0.0001, 0.834, 0.5523], ["Ga", 0.9998, 0.3333, 0.5521], ["N", 0.0, 0.5, 0.538], ["N", 0.1667, 0.8333, 0.538], ["N", 0.0, 0.0, 0.538], ["N", 0.1667, 0.3333, 0.538], ["N", 0.3333, 0.6667, 0.538], ["N", 0.3333, 0.1667, 0.538], ["N", 0.5, 0.5, 0.538], ["N", 0.6667, 0.8333, 0.538], ["N", 0.5, 0.0, 0.538], ["N", 0.6667, 0.3333, 0.538], ["N", 0.8333, 0.6667, 0.538], ["N", 0.8333, 0.1667, 0.538], ["Ga", 0.0, 0.5, 0.4956], ["Ga", 0.1667, 0.8333, 0.4956], ["Ga", 0.0, 0.0, 0.4956], ["Ga", 0.1667, 0.3333, 0.4956], ["Ga", 0.3333, 0.6667, 0.4956], ["Ga", 0.3333, 0.1667, 0.4956], ["Ga", 0.5, 0.5, 0.4956], ["Ga", 0.6667, 0.8333, 0.4956], ["Ga", 0.5, 0.0, 0.4956], ["Ga", 0.6667, 0.3333, 0.4956], ["Ga", 0.8333, 0.6667, 0.4956], ["Ga", 0.8333, 0.1667, 0.4956], ["N", 0.1667, 0.6667, 0.4817], ["N", 0.3333, 1.0, 0.4817], ["N", 0.1667, 0.1667, 0.4817], ["N", 0.3333, 0.5, 0.4817], ["N", 0.5, 0.8333, 0.4817], ["N", 0.5, 0.3333, 0.4817], ["N", 0.6667, 0.6667, 0.4817], ["N", 0.8333, 1.0, 0.4817], ["N", 0.6667, 0.1667, 0.4817], ["N", 0.8333, 0.5, 0.4817], ["N", 0.0, 0.8333, 0.4817], ["N", 1.0, 0.3333, 0.4817], ["Ga", 0.1667, 0.6667, 0.4393], ["Ga", 0.3333, 1.0, 0.4393], ["Ga", 0.1667, 0.1667, 0.4393], ["Ga", 0.3333, 0.5, 0.4393], ["Ga", 0.5, 0.8333, 0.4393], ["Ga", 0.5, 0.3333, 0.4393], ["Ga", 0.6667, 0.6667, 0.4393], ["Ga", 0.8333, 1.0, 0.4393], ["Ga", 0.6667, 0.1667, 0.4393], ["Ga", 0.8333, 0.5, 0.4393], ["Ga", 0.0, 0.8333, 0.4393], ["Ga", 1.0, 0.3333, 0.4393], ["N", 0.0, 0.5, 0.4254], ["N", 0.1667, 0.8333, 0.4254], ["N", 0.0, 0.0, 0.4254], ["N", 0.1667, 0.3333, 0.4254], ["N", 0.3333, 0.6667, 0.4254], ["N", 0.3333, 0.1667, 0.4254], ["N", 0.5, 0.5, 0.4254], ["N", 0.6667, 0.8333, 0.4254], ["N", 0.5, 0.0, 0.4254], ["N", 0.6667, 0.3333, 0.4254], ["N", 0.8333, 0.6667, 0.4254], ["N", 0.8333, 0.1667, 0.4254], ["Ga", 0.0, 0.5, 0.383], ["Ga", 0.1667, 0.8333, 0.383], ["Ga", 0.0, 0.0, 0.383], ["Ga", 0.1667, 0.3333, 0.383], ["Ga", 0.3333, 0.6667, 0.383], ["Ga", 0.3333, 0.1667, 0.383], ["Ga", 0.5, 0.5, 0.383], ["Ga", 0.6667, 0.8333, 0.383], ["Ga", 0.5, 0.0, 0.383], ["Ga", 0.6667, 0.3333, 0.383], ["Ga", 0.8333, 0.6667, 0.383], ["Ga", 0.8333, 0.1667, 0.383], ["N", 0.1667, 0.6667, 0.3691], ["N", 0.3333, 1.0, 0.3691], ["N", 0.1667, 0.1667, 0.3691], ["N", 0.3333, 0.5, 0.3691], ["N", 0.5, 0.8333, 0.3691], ["N", 0.5, 0.3333, 0.3691], ["N", 0.6667, 0.6667, 0.3691], ["N", 0.8333, 1.0, 0.3691], ["N", 0.6667, 0.1667, 0.3691], ["N", 0.8333, 0.5, 0.3691], ["N", 0.0, 0.8333, 0.3691], ["N", 1.0, 0.3333, 0.3691], ["H", 0.3333, 1.0, 0.347], ["H", 0.1667, 0.1667, 0.347], ["H", 0.3333, 0.5, 0.347], ["H", 0.5, 0.8333, 0.347], ["H", 0.6667, 0.6667, 0.347], ["H", 0.6667, 0.1667, 0.347], ["H", 0.8333, 0.5, 0.347], ["H", 0.0, 0.8333, 0.347], ["H", 1.0, 0.3333, 0.347], ["Ga", 0.0023, 0.5028, 0.9996], ["Ga", 0.1709, 0.8354, 0.998], ["Ga", 0.9996, 0.0045, 0.9996], ["Ga", 0.164, 0.3334, 0.0015], ["Ga", 0.3343, 0.6682, 0.9995], ["Ga", 0.329, 0.1678, 0.9994], ["Ga", 0.4987, 0.5032, 0.0005], ["Ga", 0.6669, 0.8317, 0.0012], ["Ga", 0.5002, 0.9996, 0.0045], ["Ga", 0.6694, 0.3363, 1.0], ["Ga", 0.8299, 0.663, 0.9991], ["Ga", 0.8307, 0.1651, 0.0012], ["N", 0.168, 0.6691, 0.0138], ["N", 0.3327, 0.0035, 0.0142], ["N", 0.1643, 0.1666, 0.015], ["N", 0.331, 0.5016, 0.014], ["N", 0.5014, 0.8322, 0.0152], ["N", 0.4994, 0.3345, 0.0127], ["N", 0.6671, 0.666, 0.0146], ["N", 0.8337, 0.0011, 0.0151], ["N", 0.6667, 0.1689, 0.0147], ["N", 0.8359, 0.5009, 0.0143], ["N", 0.0008, 0.8344, 0.0109], ["N", 0.996, 0.3334, 0.0138], ["Ga", 0.1669, 0.6672, 0.0558], ["Ga", 0.332, 0.0005, 0.0563], ["Ga", 0.1662, 0.1663, 0.0565], ["Ga", 0.3331, 0.5007, 0.0562], ["Ga", 0.5002, 0.8322, 0.0569], ["Ga", 0.4997, 0.3333, 0.0556], ["Ga", 0.6671, 0.6666, 0.0564], ["Ga", 0.8337, 0.0002, 0.0567], ["Ga", 0.6674, 0.1678, 0.0568], ["Ga", 0.8341, 0.5003, 0.0561], ["Ga", 0.0003, 0.8334, 0.0549], ["Ga", 0.9993, 0.3337, 0.0562], ["N", 0.0, 0.5, 0.0702], ["N", 0.1667, 0.8333, 0.0702], ["N", 0.0, 0.0, 0.0702], ["N", 0.1667, 0.3333, 0.0702], ["N", 0.3333, 0.6667, 0.0702], ["N", 0.3333, 0.1667, 0.0702], ["N", 0.5, 0.5, 0.0702], ["N", 0.6667, 0.8333, 0.0702], ["N", 0.5, 0.0, 0.0702], ["N", 0.6667, 0.3333, 0.0702], ["N", 0.8333, 0.6667, 0.0702], ["N", 0.8333, 0.1667, 0.0702], ["Ga", 0.0, 0.5, 0.1126], ["Ga", 0.1667, 0.8333, 0.1126], ["Ga", 0.0, 0.0, 0.1126], ["Ga", 0.1667, 0.3333, 0.1126], ["Ga", 0.3333, 0.6667, 0.1126], ["Ga", 0.3333, 0.1667, 0.1126], ["Ga", 0.5, 0.5, 0.1126], ["Ga", 0.6667, 0.8333, 0.1126], ["Ga", 0.5, 0.0, 0.1126], ["Ga", 0.6667, 0.3333, 0.1126], ["Ga", 0.8333, 0.6667, 0.1126], ["Ga", 0.8333, 0.1667, 0.1126], ["N", 0.1667, 0.6667, 0.1265], ["N", 0.3333, 1.0, 0.1265], ["N", 0.1667, 0.1667, 0.1265], ["N", 0.3333, 0.5, 0.1265], ["N", 0.5, 0.8333, 0.1265], ["N", 0.5, 0.3333, 0.1265], ["N", 0.6667, 0.6667, 0.1265], ["N", 0.8333, 1.0, 0.1265], ["N", 0.6667, 0.1667, 0.1265], ["N", 0.8333, 0.5, 0.1265], ["N", 0.0, 0.8333, 0.1265], ["N", 1.0, 0.3333, 0.1265], ["Ga", 0.1667, 0.6667, 0.1689], ["Ga", 0.3333, 1.0, 0.1689], ["Ga", 0.1667, 0.1667, 0.1689], ["Ga", 0.3333, 0.5, 0.1689], ["Ga", 0.5, 0.8333, 0.1689], ["Ga", 0.5, 0.3333, 0.1689], ["Ga", 0.6667, 0.6667, 0.1689], ["Ga", 0.8333, 1.0, 0.1689], ["Ga", 0.6667, 0.1667, 0.1689], ["Ga", 0.8333, 0.5, 0.1689], ["Ga", 0.0, 0.8333, 0.1689], ["Ga", 1.0, 0.3333, 0.1689], ["N", 0.0, 0.5, 0.1828], ["N", 0.1667, 0.8333, 0.1828], ["N", 0.0, 0.0, 0.1828], ["N", 0.1667, 0.3333, 0.1828], ["N", 0.3333, 0.6667, 0.1828], ["N", 0.3333, 0.1667, 0.1828], ["N", 0.5, 0.5, 0.1828], ["N", 0.6667, 0.8333, 0.1828], ["N", 0.5, 0.0, 0.1828], ["N", 0.6667, 0.3333, 0.1828], ["N", 0.8333, 0.6667, 0.1828], ["N", 0.8333, 0.1667, 0.1828], ["Ga", 0.0, 0.5, 0.2252], ["Ga", 0.1667, 0.8333, 0.2252], ["Ga", 0.0, 0.0, 0.2252], ["Ga", 0.1667, 0.3333, 0.2252], ["Ga", 0.3333, 0.6667, 0.2252], ["Ga", 0.3333, 0.1667, 0.2252], ["Ga", 0.5, 0.5, 0.2252], ["Ga", 0.6667, 0.8333, 0.2252], ["Ga", 0.5, 0.0, 0.2252], ["Ga", 0.6667, 0.3333, 0.2252], ["Ga", 0.8333, 0.6667, 0.2252], ["Ga", 0.8333, 0.1667, 0.2252], ["N", 0.1667, 0.6667, 0.2391], ["N", 0.3333, 1.0, 0.2391], ["N", 0.1667, 0.1667, 0.2391], ["N", 0.3333, 0.5, 0.2391], ["N", 0.5, 0.8333, 0.2391], ["N", 0.5, 0.3333, 0.2391], ["N", 0.6667, 0.6667, 0.2391], ["N", 0.8333, 1.0, 0.2391], ["N", 0.6667, 0.1667, 0.2391], ["N", 0.8333, 0.5, 0.2391], ["N", 0.0, 0.8333, 0.2391], ["N", 1.0, 0.3333, 0.2391], ["H", 0.3333, 1.0, 0.2612], ["H", 0.1667, 0.1667, 0.2612], ["H", 0.3333, 0.5, 0.2612], ["H", 0.5, 0.8333, 0.2612], ["H", 0.6667, 0.6667, 0.2612], ["H", 0.6667, 0.1667, 0.2612], ["H", 0.8333, 0.5, 0.2612], ["H", 0.0, 0.8333, 0.2612], ["H", 1.0, 0.3333, 0.2612], ["O", 0.5723, 0.6279, 0.6973], ["O", 0.0476, 0.1601, 0.695], ["O", 0.8441, 0.6275, 0.8011], ["O", 0.9959, 0.2261, 0.8084], ["O", 0.7891, 0.12, 0.9608], ["O", 0.4713, 0.1347, 0.9237], ["Si", 0.0218, 0.5134, 0.6817], ["O", 0.5016, 0.9909, 0.9637], ["N", 0.6905, 0.3321, 0.9588], ["O", 0.9792, 0.0338, 0.9595], ["Si", 0.1123, 0.0511, 0.8674], ["O", 0.4012, 0.8739, 0.9147], ["Ti", 0.9369, 0.875, 0.7424], ["O", 0.8401, 0.974, 0.7941], ["O", 0.5053, 0.8152, 0.6919], ["Ti", 0.6936, 0.9512, 0.7712], ["Ti", 0.1921, 0.8127, 0.7739], ["O", 0.1919, 0.8731, 0.6484], ["Si", 0.819, 0.9916, 0.9493], ["Ti", 0.1724, 0.3364, 0.6841], ["Ti", 0.9145, 0.1593, 0.8952], ["O", 0.5115, 0.5167, 0.6501], ["O", 0.6239, 0.4759, 0.9173], ["O", 0.3447, 0.6497, 0.6455], ["O", 0.6377, 0.6471, 0.8307], ["O", 0.6833, 0.3237, 0.6466], ["O", 0.0299, 0.7977, 0.7581], ["O", 0.0545, 0.6693, 0.6918], ["O", 0.3987, 0.1163, 0.8109], ["Ti", 0.2415, 0.5262, 0.7629], ["O", 0.9285, 0.6484, 0.8607], ["O", 0.4513, 0.1472, 0.863], ["O", 0.8137, 0.1242, 0.7548], ["O", 0.6879, 0.3306, 0.8], ["O", 0.5958, 0.3971, 0.6954], ["O", 0.6528, 0.4209, 0.8528], ["Ti", 0.2413, 0.3356, 0.8783], ["Ti", 0.3616, 0.7295, 0.8865], ["Ti", 0.3053, 0.964, 0.8369], ["O", 0.9834, 0.9785, 0.6501], ["O", 0.2849, 0.1656, 0.9607], ["O", 0.3517, 0.9962, 0.6951], ["Si", 0.3486, 0.0037, 0.6604], ["N", 0.8631, 0.5085, 0.9125], ["Ti", 0.6771, 0.4849, 0.8146], ["O", 0.1929, 0.6191, 0.8996], ["O", 0.1071, 0.3489, 0.7532], ["O", 0.3486, 0.3809, 0.6955], ["Ti", 0.4364, 0.532, 0.8227], ["Ti", 0.6915, 0.3088, 0.6838], ["O", 0.031, 0.5308, 0.82], ["Ti", 0.7711, 0.5525, 0.8821], ["O", 0.6269, 0.1193, 0.6954], ["Ti", 0.0158, 0.787, 0.6725], ["O", 0.6768, 0.1336, 0.9039], ["N", 0.9681, 0.8804, 0.7021], ["Ti", 0.6361, 0.1597, 0.9423], ["O", 0.176, 0.6473, 0.7644], ["Si", 0.7476, 0.4861, 0.9401], ["O", 0.5551, 0.1717, 0.7494], ["N", 0.3151, 0.3775, 0.9158], ["Ti", 0.4941, 0.0615, 0.8921], ["Ti", 0.4353, 0.2895, 0.8422], ["O", 0.1336, 0.474, 0.6952], ["Ti", 0.0259, 0.5009, 0.9222], ["Ti", 0.4866, 0.5298, 0.9242], ["Ti", 0.9855, 0.1764, 0.7679], ["Ti", 0.864, 0.0455, 0.8315], ["Ti", 0.5003, 0.6954, 0.6635], ["N", 0.4154, 0.4379, 0.8583], ["O", 0.6822, 0.9084, 0.8471], ["O", 0.3461, 0.8555, 0.8079], ["O", 0.1469, 0.3198, 0.9623], ["O", 0.9687, 0.9824, 0.848], ["O", 0.1311, 0.845, 0.8137], ["O", 0.1772, 0.9484, 0.8671], ["O", 0.8686, 0.4052, 0.6954], ["O", 0.7012, 0.8461, 0.9623], ["O", 0.1446, 0.4107, 0.861], ["Si", 0.9469, 0.0036, 0.6831], ["O", 0.2325, 0.1897, 0.8492], ["O", 0.433, 0.6935, 0.8479], ["O", 0.8775, 0.6841, 0.6484], ["O", 0.7867, 0.1302, 0.6461], ["O", 0.0359, 0.0543, 0.7533], ["O", 0.4099, 0.6097, 0.7434], ["O", 0.73, 0.821, 0.7461], ["O", 0.6247, 0.0401, 0.8009], ["O", 0.8733, 0.174, 0.8582], ["O", 0.6398, 0.8391, 0.6441], ["O", 0.4916, 0.5307, 0.9616], ["Ti", 0.6257, 0.7334, 0.8635], ["O", 0.8019, 0.6194, 0.9608], ["Ti", 0.9883, 0.6689, 0.8244], ["O", 0.2217, 0.8518, 0.9593], ["Ti", 0.1818, 0.2135, 0.9397], ["N", 0.2648, 0.4958, 0.8024], ["O", 0.4929, 0.6828, 0.8997], ["O", 0.0266, 0.5165, 0.9598], ["O", 0.5496, 0.9098, 0.7417], ["O", 0.323, 0.9406, 0.7519], ["Ti", 0.667, 0.0064, 0.6704], ["Si", 0.3604, 0.8501, 0.9496], ["Si", 0.5075, 0.4663, 0.6846], ["O", 0.4041, 0.8987, 0.8614], ["O", 0.358, 0.7108, 0.9605], ["O", 0.1706, 0.3278, 0.6466], ["O", 0.98, 0.3198, 0.9144], ["N", 0.4833, 0.4005, 0.8072], ["N", 0.092, 0.1428, 0.8957], ["Ti", 0.5571, 0.7492, 0.7258], ["O", 0.0172, 0.5024, 0.6473], ["O", 0.5449, 0.7782, 0.7933], ["Ti", 0.0975, 0.4111, 0.8237], ["O", 0.812, 0.9934, 0.9144], ["Ti", 0.5611, 0.1627, 0.7888], ["Ti", 0.5018, 0.8547, 0.8211], ["Ti", 0.4717, 0.0175, 0.7264], ["O", 0.4751, 0.9814, 0.6465], ["O", 0.7888, 0.9725, 0.6904], ["O", 0.3584, 0.1449, 0.6478], ["O", 0.7407, 0.7019, 0.8855]]}, "definitions": "The barrier for holes is the channel's valence edge less the insulator's, and that for electrons is the insulator's conduction edge less the channel's. By our own rule, the glass's valence edge passes over one filled level for every 20 anions, which in oxides usually puts it 0.2 to 0.7 eV under the highest, and with nitrogen can put it further. Its conduction edge passes over up to as many empty levels that are spread over fewer than ten atoms.", "notes_on_the_results": {"known_limit": "Against 12 measured cases on GaN and SiC, ten of this method's conduction edges were within about 0.8 eV, as often high as low. MgO's was about 3 eV too low, and that of an oxide of Al and Ti 1.5 eV too high. So a change in the barrier for electrons between insulators was no better than predicting none. "}, "run_times": ["r²SCAN and HSE06 on the channel's crystal (4 atoms): 11 s on 16 vCPUs (Intel Xeon).", "melt, quench and vibrations of the glass with PET-MAD, 6 runs (102 atoms): 1,655 to 2,467 s each on 4 vCPUs (AMD EPYC).", "r²SCAN relaxation of the glass in the DFT code, 6 runs (102 atoms): 143 to 379 s each on 16 vCPUs (AMD EPYC, Intel Xeon).", "levels of the glass in the DFT code, once with HSE06 and twice with dielectric-dependent PBE0, 6 runs (102 atoms): 258 to 703 s each on 16 vCPUs (AMD EPYC, Intel Xeon).", "melt and quench of the insulator on the channel with PET-MAD, 10 runs (290 atoms): 901 to 2,071 s each on 16 vCPUs (AMD EPYC, Intel Xeon).", "r²SCAN relaxation of the stack in the DFT code, 10 runs (380 atoms): 364 to 764 s each on 16 vCPUs (AMD EPYC)."]}